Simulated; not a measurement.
{"formula": "Rb2NaTlP2", "space_group": "Ibam", "property": "effective masses", "method": {"name": "r²SCAN+rVV10 without spin–orbit coupling or phonons, as the bare bands' conductivity masses, averaged over each edge's carriers at 300 K", "program": "The DFT code and BoltzTraP2 26.3.1", "known_error": "In our tests against HSE06 with spin–orbit coupling, r²SCAN's mean masses were 8% off for the electrons of 12 semiconductors and 13% off for the holes of nine, which were mostly too light."}, "notes": ["A carrier's mass is the harmonic mean over directions.", "The distance to the next band is the least at one k-point, among the states within 0.1 eV of the edge.", "Coordinates of k are in the reciprocal axes of the conventional cell.", "The remaining notes are on the crystal's structure and ground state.", "Without spin–orbit coupling, a narrow gap in r²SCAN+rVV10 of a compound of Sb, Te, Hg or Tl can be too wide as well as too narrow."], "structure": {"cell": {"a": 6.708, "b": 15.465, "c": 6.791}, "sites": [["Rb", "8j", 0.2379, 0.1748, 0], ["Na", "4a", 0, 0, 0.25], ["Tl", "4b", 0.5, 0, 0.25], ["P", "8j", 0.2224, 0.4029, 0]], "relaxed_in": "r²SCAN+rVV10", "starting_structure": "a calculated one from the Alexandria database"}, "values": {"electron_mass_mₑ": 0.27, "electron_masses_by_direction_mₑ": {"along c": 0.22, "along a": 0.27, "along b": 0.33}, "electron_density_of_states_mass_mₑ": 0.24, "effective_density_of_conduction_states_at_300_K_per_cm3": 3e+18, "conduction_bottom_at": "Γ", "distance_to_the_next_conduction_band_eV": 0.07, "hole_mass_mₑ": 0.96, "hole_masses_by_direction_mₑ": {"along a": 0.49, "along c": 1.1, "along b": 6.2}, "hole_density_of_states_mass_mₑ": 1.3, "effective_density_of_valence_states_at_300_K_per_cm3": 3.8e+19, "valence_top_at": "zone-boundary point k = (0, 1, 0)", "distance_to_the_next_valence_band_eV": 0.15}, "ground_state": {"method": "r²SCAN+rVV10", "program": "dft", "energy_above_hull_meV_per_atom": 15, "magnetic_order": "none"}, "run_times": {"this_property": ["r²SCAN+rVV10 single point with band energies, 6 runs (12 atoms, 64 k-points): from 7 s (bands at 32 k-points) to 22 s (bands at 320 k-points) on 16 vCPUs (Intel Xeon), summing to 90 s.", "BoltzTraP2, band interpolation and Boltzmann transport (12 atoms, 5 bands, 703 irreducible k-points): 13 s on 4 vCPUs (AMD EPYC).", "Together these used 25 vCPU-minutes."]}}